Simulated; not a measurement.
{"formula": "C7H7I2N", "space_group": "Pbcn", "property": "electric field gradients and quadrupole couplings", "method": {"name": "r²SCAN+rVV10", "program": "dft", "known_error": "In our tests on 74 crystals, 83 quadrupole couplings of various elements lay typically 10% from the measured ones, and within 25% four times in five, though small ones can be far off."}, "notes": ["The gradients are for atoms at rest. Vzz is the tensor's principal value of largest size. A coupling is the size of eQVzz/h, for the isotope's tabulated quadrupole moment Q (Stone, IAEA, INDC(NDS)-0833, 2021). A site's number counts its element's sites in the structure's order.", "Spin–orbit coupling is left out, which can move the gradients at and beside I. In our tests it moved some heavy elements' by next to nothing, and Bi's in Bi₂Se₃ by over half.", "Our tests had no ²H, and no ¹⁴N in a molecule. Where water or a CH₃, NH₃ or NH₄ group turns, a measured coupling is an average, and can be far smaller.", "The remaining notes are on the crystal's structure and ground state.", "In a crystal of molecules, the gap in r²SCAN+rVV10 was typically 35 to 45% narrower than by G₀W₀ in our tests."], "values": {"sites": {"C1": {"Vzz_1e21_V_per_m2": 3.1, "asymmetry": 0.09}, "C2": {"Vzz_1e21_V_per_m2": -1.98, "asymmetry": 0.42}, "C3": {"Vzz_1e21_V_per_m2": 2.68, "asymmetry": 0.22}, "C4": {"Vzz_1e21_V_per_m2": 0.99, "asymmetry": 0.64}, "H1": {"Vzz_1e21_V_per_m2": 2.77, "asymmetry": 0.07, "isotope": "2H", "quadrupole_coupling_size_MHz": 0.192, "highest_NQR_line_MHz": 0.147}, "H2": {"Vzz_1e21_V_per_m2": 2.81, "asymmetry": 0.03, "isotope": "2H", "quadrupole_coupling_size_MHz": 0.194, "highest_NQR_line_MHz": 0.147}, "H3": {"Vzz_1e21_V_per_m2": 2.8, "asymmetry": 0.03, "isotope": "2H", "quadrupole_coupling_size_MHz": 0.193, "highest_NQR_line_MHz": 0.146}, "H4": {"Vzz_1e21_V_per_m2": 2.77, "asymmetry": 0.05, "isotope": "2H", "quadrupole_coupling_size_MHz": 0.192, "highest_NQR_line_MHz": 0.146}, "N": {"Vzz_1e21_V_per_m2": -9.42, "asymmetry": 0.07, "isotope": "14N", "quadrupole_coupling_size_MHz": 4.65, "highest_NQR_line_MHz": 3.57}, "I": {"Vzz_1e21_V_per_m2": 107, "asymmetry": 0.13, "Vzz_axis": "towards a neighbouring C", "isotope": "127I", "quadrupole_coupling_size_MHz": 1776, "highest_NQR_line_MHz": 531}}}, "structure": {"cell": {"a": 7.547, "b": 14.552, "c": 8.018}, "sites": [["C", "4c", 0, 0.032, 0.25], ["C", "8d", 0.1236, 0.11, 0.6694], ["C", "8d", 0.1366, 0.0141, 0.6685], ["C", "8d", 0.2146, 0.4628, 0.5895], ["H", "4c", 0, 0.1067, 0.25], ["H", "8d", 0.087, 0.487, 0.6366], ["H", "8d", 0.212, 0.473, 0.4546], ["H", "8d", 0.2253, 0.3895, 0.6147], ["N", "4c", 0, 0.8434, 0.25], ["I", "8d", 0.1903, 0.3113, 0.0321]], "relaxed_in": "r²SCAN+rVV10", "starting_structure": "a measured one from the Crystallography Open Database"}, "ground_state": {"method": "r²SCAN+rVV10", "program": "dft", "energy_above_hull_meV_per_atom": 255, "magnetic_order": "none"}, "notes_on_the_results": {"notes": ["Among the atoms of I, Vzz lies along 4 different directions.", "By Löwdin's projections, I's p orbital along the axis of Vzz holds 1.11 electrons, and the two across it 1.93 each on average. These counts move charge from anions to cations, so they compare only between sites with like neighbours, and to about 0.03 electron. In our tests such counts followed large changes of a gradient, but not always those of about 10%."]}, "run_times": {"this_property": ["r²SCAN+rVV10 single point with electric field gradients (68 atoms, 48 k-points): 26 s on 16 vCPUs (Intel Xeon).", "r²SCAN+rVV10 single point (68 atoms, 48 k-points): 62 s on 16 vCPUs (Intel Xeon).", "Together these used 23 vCPU-minutes."]}}